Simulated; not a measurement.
{"formula": "ScNi2Cu3", "space_group": "P6/mmm", "property": "orbital make-up of the electronic states", "method": {"name": "r²SCAN, with Löwdin's projections of the states", "program": "our DFT code", "known_error": "In our tests on 61 crystals, our DFT code and VASP agreed within 0.05 eV on a centre and 1 point on a share nine times in ten, but another choice of orbitals often changes a share by 10 to 60% of itself, and typically moves a centre by 0.1 eV, or by 0.3 for an early metal's d and 0.7 for a metal's p."}, "notes": ["Our DFT code projects the states on free atoms' orbitals, made orthogonal by Löwdin's method, and our own script averages over energy, so counts and shares are approximate.", "A shell's centre is the mean energy of the middle 80% of its filled states, over all its element's atoms, and its marks are the means around their 10% and 90% points. Its count includes its share of the bonds, so a formally empty shell has one too.", "Energies are from the Fermi level, and states are counted down to −12 eV, or −17 for Sc 3d. A shell may have gaps between its marks, so its centre is a mean and needn't be a level. Weight in a distant band can pull a mark far out, and the centre too.", "Densities of states are of both spins, and are converged to about 5%, except beside narrow peaks and in dips. Those at the Fermi level are averaged over about 0.1 eV, so beside a steep edge they take in its tail.", "The rest of the states lies in shells that aren't named, such as most elements' outer s, or in no orbital, as between the atoms. Most metals' empty p shells aren't projected on, so their neighbours' counts and shares take in part of that weight.", "The d shell of Sc is wide enough to take in part of the neighbours' states, so its weight in the filled states and at the Fermi level can be too high."], "values": {"filled_shells": {"Sc 3d": {"electrons_per_atom": 1.8, "centre_eV": -2.47, "lower_mark_eV": -5.0, "upper_mark_eV": -0.4}, "Ni 3d": {"electrons_per_atom": 9.0, "centre_eV": -1.67, "lower_mark_eV": -3.6, "upper_mark_eV": -0.7}, "Cu 3d": {"electrons_per_atom": 9.7, "centre_eV": -3.34, "lower_mark_eV": -4.6, "upper_mark_eV": -1.7}}, "states_at_the_fermi_level_per_eV_per_atom": 0.45, "mean_states_per_eV_per_atom_in_ranges_from_the_fermi_level": {"−1.5 to 0 eV": 1.5, "−0.3 to 0 eV": 0.36, "0 to 0.3 eV": 0.6, "0 to 1.5 eV": 0.58}, "shares_at_the_fermi_level_percent": {"Ni 3d": 27, "Sc 3d": 24, "Cu 3d": 14, "the rest": 34}, "states_at_the_fermi_level_per_eV_per_atom_of_its_element": {"Sc 3d": 0.66, "Ni 3d": 0.37, "Cu 3d": 0.12}}, "structure": {"cell": {"a": 4.756, "c": 4.012}, "sites": [["Sc", "1a", 0, 0, 0], ["Ni", "2c", "1/3", "2/3", 0], ["Cu", "3g", 0.5, 0, 0.5]], "relaxed_in": "r²SCAN", "starting_structure": "a calculated one from the Alexandria database"}, "ground_state": {"method": "r²SCAN", "program": "our DFT code", "energy_above_hull_meV_per_atom": 49, "magnetic_order": "none"}, "notes_on_the_results": {"notes": ["Within 1.5 eV of the Fermi level the density of states, per eV and atom and averaged over about 0.1 eV, is highest (2.99) at −1.20 eV. It stays above half of that from −1.63 to −0.93 eV, which reaches beyond those 1.5 eV. Within 1.5 eV of the Fermi level it is lowest (0.34) at the upper end of that range."]}, "run_times": {"this_property": ["Our DFT code, r²SCAN single point with density of states (6 atoms, 9×9×9 k-mesh, 16×16×16 k-mesh for the density of states): 29 s on 4 vCPUs (AMD EPYC)."]}}